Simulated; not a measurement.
{"fragment": "CH2OH", "formula": "CH3O", "face": "Ru(10-15)", "about": "Part of a network of reactions for the thermal atomic layer deposition of Ru on itself. The slab was cut from the crystal at rev-vdW-DF2's lattice (a = 2.711, c = 4.276 Å), and is 7.2 Å thick, with its lowest 50% of atoms held. It has narrow (0001) terraces, between steps of both close-packed sorts. In rev-vdW-DF2's tests of this slab with Cl, CO and an adatom, a finer k-mesh than the energies' moved an energy of adsorption by up to 0.01 eV (0.6%), a wider cell (where the site was the same) by 0.01 eV (0.6%), and more held layers by 0.13 eV (7.0%), where the percentages are of those energies' mean size.", "method": "Plane-wave PAW DFT. rev-vdW-DF2 made the structures and vibrations, from starts that learned potentials proposed, and r²SCAN+rVV10, optB88-vdW and RPBE are single points on those structures. optB88-vdW is close kin to rev-vdW-DF2, so their agreement shows little, and RPBE has no dispersion, so it binds large fragments too weakly. A star marks what is adsorbed. Each fragment is alone in its cell on a clean face, where a film that grows is crowded and rough. Energies are electronic, with no zero-point energy unless they say so. The slab is Ru80, with its lowest 40 atoms held, in a cell of 1.35 nm² by 22.5 Å, with a dipole correction. Its k-mesh is 2×2 shifted for structures and 3×3 for energies, which are extrapolated from a Gaussian smearing of 0.2 eV. Each energy had a search for lower electronic states. rev-vdW-DF2's also tested for a magnet, and the other methods have spin only where it found one. Free molecules and solids were relaxed in rev-vdW-DF2 too, in cells and meshes of their own, and each method has one cutoff for them and the slab. Atoms count as bonded within 1.22 times the sum of their covalent radii plus 0.1 Å, and hollows of different stacking aren't told apart. Wavenumbers are with the slab held still, so by the reduced mass the stretch of a bond to one of its atoms is too low, by up to about half where that atom is much the lighter.", "search": "The learned potential PET-MAD relaxed 40 starts, which were made by docking it at random sites. It then tried 16 changes to the lowest. Another learned potential relaxed 96 more starts. DFT relaxed 5 of the proposed structures.", "known_errors": ["Against 9 binding energies of H, O and small molecules on Ru, Rh and Ir, derived from measurements, the mean absolute error was 0.33 eV (29% of the mean size) in rev-vdW-DF2, 0.49 (43%) in r²SCAN+rVV10, 0.33 (29%) in optB88-vdW and 0.29 (25%) in RPBE. In rev-vdW-DF2, all of them were too strong. RPBE's error is mostly that of NH₃ and two alkanes, which it binds too weakly or not at all. In rev-vdW-DF2, 7 differences between them of over 0.2 eV (0.61 on average) were 25% off, and 100% had the right sign. So rev-vdW-DF2 missed our pass mark (0.2 eV and 25%, with differences under 50% off and 85% right in sign). Trends between faces are barely tested. No measured case had a halogen, a precursor or a large ligand, or was on Mo or a compound.", "A random 75 early fragments were searched again, about three times as hard and from another seed. In rev-vdW-DF2 that found a state over 0.1 eV lower (3% of a mean formation energy) in 6 of them, by at most 0.8 eV. The larger ones among them had had about 50 to 65 starts on PET-MAD, where later ones have 112."], "formation_energy_eV": {"reaction": "CH4(g) + H2O(g) → CH2OH* + 1.5 H2(g)", "rev-vdW-DF2": 0.36, "r²SCAN+rVV10": 0.32, "optB88-vdW": 0.35, "RPBE": 1.15, "range": "0.83 eV, 152% of their mean size (0.04 eV without RPBE)", "signs": "agree"}, "in_rev-vdW-DF2": {"bonded": "C to 1 Ru; O to 1 Ru", "bonds_to_the_slab_Å": {"C1–Ru(s)": [2.09], "O4–Ru(s)": [2.19]}, "own_bonds_Å": {"C1–H2": 1.1, "C1–H3": 1.1, "C1–O4": 1.47, "O4–H5": 0.99}, "bader_charge_e": -0.2, "bader_charges_e": {"C1": 0.18, "H2": 0.04, "H3": 0.04, "O4": -1.02, "H5": 0.56}, "work_function_eV": {"clean": 4.87, "with_it": 4.71}, "d_band_centre_of_the_bonded_atoms_when_clean_eV": -1.32, "largest_move_of_a_slab_atom_Å": 0.08, "wavenumbers_cm-1": "86 143 154 327 462 550 605 812 1062 1112 1277 1374 2941 3021 3362", "poses_and_their_eV_above_it_on_the_structures_mesh": [["C to 1 Ru; O to 1 Ru", 0.0], ["C to 1 Ru; O to 1 Ru", 0.13], ["C to 2 Ru; H to 1 Ru; O to 1 Ru", 0.34], ["C to 2 Ru; O to 1 Ru", 0.42]], "structure_Å": "C1 0.00 0.00 1.65; H2 0.68 0.26 2.47; H3 -1.01 0.40 1.82; O4 -0.07 -1.47 1.65; H5 -0.96 -1.73 1.31; Ru(s) 0.90 0.68 -0.11; Ru(s) 1.14 -1.95 -0.11"}, "run_times": ["a search for a fragment's poses with the learned potential PET-MAD (85 atoms): 248 s on 16 vCPUs (Intel Xeon).", "relaxations with a learned potential, and not DFT (85 atoms): 11 s on one shared H100.", "rev-vdW-DF2 relaxation of a slab, 6 runs (80 to 85 atoms): 45 to 543 s each on 16 vCPUs (AMD EPYC, Intel Xeon).", "rev-vdW-DF2 single point on a slab, with a search for lower electronic states, 3 runs (80 to 85 atoms): 29 to 457 s each on 16 vCPUs (AMD EPYC).", "r²SCAN+rVV10 single point on a slab, with a search for lower electronic states, 2 runs (80 to 85 atoms): 156 to 216 s each on 16 vCPUs (AMD EPYC).", "optB88-vdW single point on a slab, with a search for lower electronic states, 2 runs (80 to 85 atoms): 54 to 60 s each on 16 vCPUs (AMD EPYC).", "RPBE single point on a slab, with a search for lower electronic states, 2 runs (80 to 85 atoms): 37 to 60 s each on 16 vCPUs (AMD EPYC).", "rev-vdW-DF2 force constants of an adsorbate by finite differences in the DFT code (85 atoms): 611 s on 16 vCPUs (AMD EPYC)."]}